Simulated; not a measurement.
{"formula": "Mg3PdGa", "space_group": "Pmmn", "property": "electric field gradients and quadrupole couplings", "method": {"name": "r²SCAN", "program": "our DFT code", "known_error": "In our tests on 74 crystals, 83 quadrupole couplings of various elements lay typically 10% from the measured ones, and within 25% four times in five, though small ones can be far off."}, "notes": ["The gradients are for atoms at rest. Vzz is the tensor's principal value of largest size. A coupling is the size of eQVzz/h, for the isotope's tabulated quadrupole moment Q (Stone, IAEA, INDC(NDS)-0833, 2021). A site's number counts its element's sites in the structure's order.", "The gradient at Pd is what is left of large parts that cancel. In our repeats of gradients over 0.3 × 10²¹ V/m² that passed our other checks, our DFT code's and VASP's sizes differed by over a quarter at 3 of 36 sites of Pd and 12 of 55 of Pt."], "caution": "Some of these results are doubtful; see the notes after them.", "values": {"sites": {"Mg1": {"Vzz_1e21_V_per_m2": 2.8, "asymmetry": 0.33, "isotope": "25Mg", "quadrupole_coupling_size_MHz": 13.5, "highest_NQR_line_MHz": 3.96}, "Mg2": {"Vzz_1e21_V_per_m2": -0.7, "asymmetry": 0.57, "isotope": "25Mg", "quadrupole_coupling_size_MHz": 3.36, "highest_NQR_line_MHz": 0.953}, "Pd": {"Vzz_1e21_V_per_m2": 3.52, "asymmetry": 0.85, "isotope": "105Pd", "quadrupole_coupling_size_MHz": 56.2, "highest_NQR_line_MHz": 15.2}, "Ga": {"Vzz_1e21_V_per_m2": 5.43, "asymmetry": 0.27, "Vzz_axis": "along b", "isotope": "69Ga", "quadrupole_coupling_size_MHz": 22.4, "highest_NQR_line_MHz": 11.4}}}, "structure": {"origin_choice": 2, "cell": {"a": 4.435, "b": 7.75, "c": 5.449}, "sites": [["Mg", "2a", 0.25, 0.25, 0.2449], ["Mg", "4e", 0.25, 0.0562, 0.7306], ["Pd", "2b", 0.25, 0.75, 0.4942], ["Ga", "2b", 0.25, 0.75, 0.0348]], "relaxed_in": "r²SCAN", "starting_structure": "a calculated one from the Alexandria database"}, "ground_state": {"method": "r²SCAN", "program": "our DFT code", "energy_above_hull_meV_per_atom": 27, "magnetic_order": "none"}, "notes_on_the_results": {"notes": ["By Löwdin's projections, Ga's p orbital along the axis of Vzz holds 1.16 electrons, and the two across it 1.20 each on average. These counts move charge from anions to cations, so they compare only between sites with like neighbours, and to about 0.03 electron. In our tests an imbalance of under 0.2 electron followed the gradient poorly.", "At Mg1, Mg2 and Pd, a coarser mesh of k-points may change the gradient by up to a quarter, or by 0.04 × 10²¹ V/m² where it is small.", "Where the asymmetry is near 1, Vzz's sign and axis say little."]}, "run_times": {"this_property": ["Our DFT code, r²SCAN single point with electric field gradients, 2 runs (10 atoms): 13 s (980 k-points) and 21 s (2,112 k-points) on 16 vCPUs (AMD EPYC).", "Our DFT code, r²SCAN single point (10 atoms, 480 k-points): 33 s on 4 vCPUs (AMD EPYC).", "Together these used 11 vCPU-minutes."]}}